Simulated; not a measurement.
{"formula": "BaAl4Sb2O12", "space_group": "I4/m", "property": "elastic stiffness", "method": {"name": "r²SCAN, from the stresses under strains of about 1% with the atoms relaxed, at 0 K", "program": "dft", "known_error": "In our tests of r²SCAN on semiconductors and insulators without moments, the bulk modulus was typically 6% from the measured one (167 crystals), and the shear modulus 4%, mostly too high (57)."}, "notes": ["The constants are the independent ones, in Voigt's notation, with x along a and y in the plane of a and b.", "The first three moduli are a polycrystal's, as Hill's means of Reuss's and Voigt's bounds, and they give the sound speeds and the Debye temperature. The hydrostatic bulk modulus is a single crystal's, in the limit of zero pressure. The minimum conductivity is Cahill's estimate of what vibrations alone would carry in the same solid fully disordered, at high temperature, and isn't the crystal's.", "An elastically stable crystal can still have unstable vibrations.", "The values leave out spin–orbit coupling.", "The remaining notes are on the crystal's structure and ground state.", "The gap in r²SCAN is typically 20 to 30% too narrow, by our tests."], "caution": "Some of these results are doubtful; see the notes after them.", "values": {"bulk_modulus_GPa": 164, "shear_modulus_GPa": 69.0, "young_modulus_GPa": 182, "poisson_ratio": 0.32, "elastically_stable": true, "elastic_constants_GPa": {"C11": 216, "C12": 150, "C13": 93.2, "C33": 387, "C44": 101, "C66": 81.2, "C16": -33.8}, "density_g_per_cm3": 5.27, "hydrostatic_bulk_modulus_GPa": 162, "bulk_modulus_bounds_GPa": [162, 166], "shear_modulus_bounds_GPa": [49.1, 89.0], "universal_anisotropy_index": 4.1, "bulk_over_shear_modulus": 2.37, "young_moduli_along_x_y_z_GPa": [68.0, 68.0, 339], "linear_compressibilities_along_x_y_z_per_TPa": [2.37, 2.37, 1.44], "longitudinal_sound_speed_km_per_s": 6.96, "transverse_sound_speed_km_per_s": 3.62, "mean_sound_speed_km_per_s": 4.05, "debye_temperature_K": 538, "minimum_lattice_thermal_conductivity_W_per_m_K": 1.6}, "structure": {"cell": {"a": 9.88, "c": 8.784}, "sites": [["Ba", "4e", 0, 0, 0.2153], ["Al", "16i", 0.1499, 0.3341, 0.1654], ["Sb", "8h", 0.1628, 0.6495, 0], ["O", "8h", 0.1495, 0.1997, 0], ["O", "8h", 0.1582, 0.4525, 0], ["O", "16i", 0.0382, 0.6688, 0.1743], ["O", "16i", 0.1564, 0.2024, 0.3315]], "relaxed_in": "r²SCAN", "starting_structure": "a calculated one from the Materials Project"}, "ground_state": {"method": "r²SCAN", "program": "dft", "energy_above_hull_meV_per_atom": 0, "magnetic_order": "none"}, "notes_on_the_results": {"notes": ["The crystal is so anisotropic that its polycrystal's shear modulus, and what follows from that, is only a rough guide."]}, "run_times": {"this_property": ["r²SCAN relaxation in a fixed cell for the elastic constants, 5 runs (38 atoms, 45 k-points): from 11 s (2 steps) to 35 s (5 steps) on 16 vCPUs (AMD EPYC), summing to 2.2 min."]}}